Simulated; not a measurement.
{"formula": "Y3Fe4Al2", "space_group": "P-1", "property": "magnetic ground state among collinear orders", "method": {"name": "r²SCAN", "program": "dft", "known_error": "On metals of V to Ni other than oxides and halides in our tests, it told rightly whether a magnet has a net moment or is an antiferromagnet in 82 of 96, made strong magnets' net moments 14% too large on average, and gave moments to 13 of 22 that have no magnetic order. Its competing phases and elements may have used any of our builds. Put on one zero, their energies agreed within 0.13 meV per atom in nine of ten, but about one magnetic run in fifty ended in another state."}, "notes": ["The moments are spins alone, and a site's is that within a sphere whose radius is about 0.4 of its atom's shortest bond.", "A label such as Y1 counts that element's sites, in the structure's order.", "r²SCAN puts the magnetic metals Cr, Fe and Co too low in energy beside many of their compounds, so one that has been made can seem unstable, most of all where that element is among its competing phases.", "Plain r²SCAN's moments in the antiferromagnetic metals that we tested were about right where the measured ones are large, but 1 to 2 μB too high where those are about 2 μB or less. Plain r²SCAN also gives moments, small or large, to many metals that have no magnetic order."], "caution": "Some of these results are doubtful; see the notes after them.", "values": {"magnetic_order": "antiferromagnetic", "kind_of_order_is_decided_in_this_method": true, "net_moment_μB_per_formula_unit": 0.0, "site_moments_μB": {"Y1": [0.09, -0.09], "Y2": [0.19, -0.19], "Y3": [0.21, -0.21], "Fe1": [2.7, -2.7], "Fe2": [2.65, -2.65], "Fe3": [2.67, -2.67], "Fe4": [2.64, -2.64], "Fe5": [2.65, -2.65], "Al2": [0.04, -0.04]}, "list_of_orders": [{"order": "the ground state's order (spins opposed in none of the Fe3–Fe4 pairs at 2.55 Å, none of the Fe2–Fe5 pairs at 2.65 Å, none of the Fe1–Fe3 pairs at 2.72 Å and all at 4.66 Å)", "energy_meV_per_magnetic_atom": -48}, {"order": "spins opposed in none of the Fe3–Fe4 pairs at 2.55 Å, none of the Fe2–Fe5 pairs at 2.65 Å, all of the Fe1–Fe3 pairs at 2.72 Å and none at 4.66 Å", "energy_meV_per_magnetic_atom": -13.7}, {"order": "parallel spins", "energy_meV_per_magnetic_atom": 0}, {"order": "spins opposed in all of the Fe3–Fe4 pairs at 2.55 Å, none of the Fe2–Fe5 pairs at 2.65 Å, none of the Fe1–Fe3 pairs at 2.72 Å and all at 4.66 Å", "energy_meV_per_magnetic_atom": 55}]}, "structure": {"cell": {"a": 5.351, "b": 5.353, "c": 12.957, "alpha": 89.99, "beta": 89.87, "gamma": 60.44}, "sites": [["Y", "2i", 0.1576, 0.1691, 0.7892], ["Y", "2i", 0.1631, 0.1725, 0.5398], ["Y", "2i", 0.4918, 0.5114, 0.8714], ["Fe", "1a", 0, 0, 0], ["Fe", "1h", 0.5, 0.5, 0.5], ["Fe", "2i", 0.1588, 0.1718, 0.1728], ["Fe", "2i", 0.1639, 0.6682, 0.6669], ["Fe", "2i", 0.3363, 0.3319, 0.3335], ["Al", "1c", 0, 0.5, 0], ["Al", "1d", 0.5, 0, 0], ["Al", "2i", 0.3372, 0.8316, 0.3345]], "relaxed_in": "r²SCAN", "starting_structure": "a calculated one from the Materials Project"}, "ground_state": {"method": "r²SCAN", "program": "dft", "energy_above_hull_meV_per_atom": 54}, "notes_on_the_results": {"notes": ["By their coarse meshes of k-points, the list's energies can be several meV off.", "Spins are parallel out to 4.59 Å, and opposed in all of the Fe3–Fe5 pairs at 4.61 Å and in none of the Fe3–Fe4 pairs at 4.61 Å. The spins form alternating (0 1 −1) layers, 4.4 Å apart.", "This is the lowest state found from 44 collinear starts. The list's distances and energies, per Fe, are from rougher runs with fewer k-points, on the structure relaxed from parallel spins. With the two compared states relaxed and with the full k-points, this state lies 51 meV per Fe below parallel spins. The list leaves out further states, from +17.7 up."]}}